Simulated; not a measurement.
{"formula": "CaNi2In9", "space_group": "P6/mmm", "property": "relaxed structure and formation energy", "method": {"name": "r²SCAN", "program": "dft", "known_error": "On alloys and other crystals with few anions or none in our tests, it missed measured formation enthalpies by 0.05 eV per atom and volumes by 1.5% on average. Its competing phases and elements may have used any of our builds. Put on one zero, their energies agreed within 0.13 meV per atom in nine of ten, but about one magnetic run in fifty ended in another state."}, "notes": ["A learned potential took the relaxation's first steps, and DFT finished it. No distortion of lower symmetry was looked for, except any that an order of spins or orbitals brings, so the crystal may be unstable against one.", "The hull is built from a list of measured and predicted phases of these elements, in the same method. Most of those were relaxed by a learned potential and then loosely by DFT, which in a few left the potential's cell as it was.", "In our tests the cohesive energies of 22 transition metals missed by 0.4 eV per atom on average, and a compound carries its elements' errors in proportion.", "The states at the Fermi level are averaged over about 0.1 eV.", "A label such as In1 counts that element's sites, in the structure's order.", "The formation energy is relative to fcc Ca, ferromagnetic fcc Ni and tetragonal In.", "Our list of phases has no other structure of this formula, so none was compared."], "values": {"formation_energy_eV_per_atom": -0.179, "energy_above_hull_meV_per_atom": 71, "cohesive_energy_eV_per_atom": 2.93, "band_gap_eV": 0.0, "states_at_fermi_level_per_eV_per_atom": 0.44, "unenhanced_sommerfeld_coefficient_mJ_per_K2_per_mol_of_atoms": 1.03, "density_g_per_cm3": 7.08, "volume_Å3_per_atom": 23.29, "magnetic_order": "none", "dimensions_of_bonding": 3, "is_polar": false, "nearest_neighbours_Å": {"Ni–In": 2.52, "Ca–In": 3.76}, "neighbours": {"Ca": "12 In at 3.76 Å and 2 Ca at 4.24 Å", "Ni": "9 In (3 at 2.52 and 6 at 2.87 Å) [tricapped trigonal prism]", "In1": "2 Ni at 2.52 Å (180° apart) and 8 In at 3.12 Å", "In2": "2 Ni at 2.87 Å, 8 In (2 at 3.10, 4 at 3.12 and 2 at 3.35 Å) and 2 Ca at 3.76 Å"}, "lowest_mixture_of_other_formulas": [{"formula": "Ni3In7", "space_group": "Im-3m", "share_of_atoms": 0.556, "formation_energy_eV_per_atom": -0.183, "structure_is_from": "the Materials Project"}, {"formula": "CaIn2", "space_group": "P6_3/mmc", "share_of_atoms": 0.25, "formation_energy_eV_per_atom": -0.594, "structure_is_from": "the Materials Project"}, {"formula": "In", "share_of_atoms": 0.194}], "energy_above_that_mixture_meV_per_atom": 71}, "structure": {"cell": {"a": 8.725, "c": 4.239}, "sites": [["Ca", "1a", 0, 0, 0], ["Ni", "2c", "1/3", "2/3", 0], ["In", "3f", 0.5, 0, 0], ["In", "6m", 0.2053, 0.4106, 0.5]], "relaxed_in": "r²SCAN", "before_relaxation": {"source": "a guess, made by putting other elements into a structure that a learned potential had relaxed, and scaling its cell", "space_group": "P6/mmm", "cell": {"a": 8.704, "c": 4.329}, "sites": [["Ca", "1a", 0, 0, 0], ["Ni", "2c", "1/3", "2/3", 0], ["In", "3f", 0.5, 0, 0], ["In", "6m", 0.209, 0.418, 0.5]]}}, "notes_on_the_results": {"notes": ["No lower state came from starting with parallel or opposed spins."]}, "run_times": {"relaxation_and_ground_state": ["The learned potential PET-OMat, first guess at the structure, which DFT may not use (12 atoms): 11 s on 4 vCPUs (AMD EPYC).", "r²SCAN single point, 7 runs (12 atoms): from 11 s (144 k-points, light settings) to 28 s (144 k-points, spin-polarised, light settings) on 4 vCPUs (AMD EPYC), summing to 2.0 min.", "r²SCAN single point, 3 runs (24 atoms, spin-polarised, light settings): from 9 s (80 k-points) to 19 s (72 k-points) on 16 vCPUs (AMD EPYC), summing to 40 s.", "r²SCAN relaxation, 2 runs (12 atoms): 11 s (225 k-points, 6 steps) and 13 s (432 k-points, 3 steps) on 16 vCPUs (AMD EPYC).", "r²SCAN single point with band energies (12 atoms, 225 k-points, bands at 98 k-points): 12 s on 16 vCPUs (AMD EPYC).", "Together these used 29 vCPU-minutes."]}}